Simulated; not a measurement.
{"material": "amorphous Si₇₉Al₂₁ oxynitride with 51% N", "nominal_atomic_percent": {"Al": 8.37, "N": 30.68, "O": 29.48, "Si": 31.47}, "how_its_cells_were_made": "The learned potential PET-MAD-S 1.6 cooled 6 melts of about 98 atoms (starting temperature 3900 to 4300 K) at 85 to 95 K/ps, with its pressure corrected to DFT's, to 45% of their starting temperature, and then to 300 K in a few ps. VASP, in r²SCAN+rVV10 without spin, then relaxed each glass's atoms and volume at 0 K. Springs kept the hot anions from pairing. So fast a quench leaves more disorder than a real glass has, and the composition may really crystallise or unmix.", "cell": "Number 6 of 6. One cell's values scatter about the glass's.", "atoms_in_the_cell": {"Al": 8, "N": 30, "O": 29, "Si": 31}, "structure": {"method": "A learned potential's quench, last relaxed in r²SCAN+rVV10 by our DFT code.", "cubic_cell_side_angstrom": 10.608, "positions_angstrom": {"Al": [[4.88, 2.16, 8.69], [3.11, 7.55, 2.47], [1.46, 1.13, 6.19], [2.89, 1.43, 3.85], [7.63, 9.4, 9.47], [2.95, 4.63, 1.19], [9.25, 9.8, 2.51], [8.29, 6.17, 5.57]], "N": [[6.66, 2.69, 8.74], [2.01, 0.48, 7.85], [3.44, 2.04, 9.89], [6.65, 9.01, 7.82], [6.83, 2.53, 5.83], [9.42, 9.65, 9.92], [8.58, 4.56, 4.66], [0.39, 1.69, 9.99], [4.65, 1.7, 4.21], [4.65, 5.42, 0.47], [6.69, 3.21, 3.12], [2.12, 10.41, 10.57], [8.17, 1.32, 0.18], [5.4, 1.29, 1.44], [10.42, 0.2, 1.58], [10.32, 9.19, 3.92], [7.24, 5.75, 1.97], [0.28, 7.14, 0.16], [2.6, 8.08, 4.26], [9.9, 7.03, 5.79], [8.03, 7.5, 9.6], [3.65, 8.88, 6.9], [4.6, 6.4, 3.03], [3.71, 7.99, 0.63], [9.95, 5.95, 2.54], [5.23, 7.2, 8.82], [3.96, 3.31, 1.99], [8.04, 7.46, 4.1], [1.06, 4.37, 0.56], [2.53, 1.21, 2.08]], "O": [[8.56, 9.43, 5.9], [8.85, 3.46, 7.34], [1.85, 9.24, 2.34], [0.7, 4.4, 6.15], [0.71, 3.99, 3.68], [9.11, 3.55, 2.23], [4.58, 1.7, 7.05], [2.19, 2.46, 5.17], [0.31, 6.71, 8.24], [10.6, 1.9, 6.53], [1.88, 0.1, 4.71], [3.12, 4.81, 4.7], [2.7, 6.13, 9.54], [0.94, 8.87, 6.75], [4.57, 6.79, 5.68], [6.5, 9.86, 0.06], [6.89, 3.64, 0.55], [2.11, 6.67, 6.46], [7.37, 6.31, 7.07], [4.3, 9.78, 9.17], [0.64, 3.77, 8.51], [7.94, 0.76, 7.48], [7.66, 10.51, 2.43], [2.09, 8.49, 9.04], [2.09, 6.11, 1.97], [5.89, 4.84, 4.96], [9.15, 3.68, 10.01], [8.84, 8.14, 1.55], [6.09, 10.57, 5.73]], "Si": [[5.45, 1.48, 5.67], [10.47, 3.38, 7.14], [5.25, 2.42, 2.77], [3.22, 9.22, 10.26], [9.78, 4.47, 3.42], [3.77, 1.86, 1.01], [7.33, 10.1, 6.63], [7.61, 2.39, 7.33], [8.46, 6.85, 2.6], [4.18, 6.69, 10.11], [4.56, 5.64, 4.55], [7.07, 3.74, 4.68], [1.96, 1.12, 9.46], [9.38, 8.02, 10.51], [6.97, 7.18, 8.35], [7.58, 4.02, 1.93], [1.41, 9.24, 3.96], [6.88, 0.43, 1.1], [0.17, 3.42, 10.04], [9.76, 0.59, 0.05], [1.47, 0.04, 1.51], [1.33, 6.99, 9.43], [2.2, 9.45, 7.62], [7.75, 2.81, 10.08], [0.61, 7.22, 6.73], [4.93, 8.74, 8.06], [9.27, 8.34, 4.92], [1.73, 4.03, 4.95], [5.55, 5.87, 1.79], [3.22, 7.65, 5.77], [0.57, 5.86, 1.32]]}}, "density": {"method": "The volume that VASP's r²SCAN+rVV10 gave after the learned potential's quench.", "known_error": "It was 4% from the measured density (root mean square) in 45 oxide glasses and dense films.", "g_per_cm3": 2.74}, "thermal_conductivity": {"method": "Calculated by the harmonic theory of Allen and Feldman, in r²SCAN+rVV10 without spin, by our plane-wave PAW DFT code. That relaxed the cell's atoms again at its volume, to 0.003 eV/Å, and found its force constants by perturbation theory, at 500 eV and Γ. They were interpolated to 4×4×4 wavevectors, with the long-ranged forces of the Born charges. A mode's diffusivity sums its couplings to the others by the heat flux, and we gave that sum's delta function a Gaussian's standard deviation of 1.7 meV, which is four spacings of the lower half of the modes. The modes have Bose–Einstein statistics, and the structure is frozen at every temperature. Anharmonicity, the long free paths of sound waves, any electrons' heat and a film's interfaces are left out.", "known_error": "It usually reads low, and it failed its check on films. For about 55 bulk oxide glasses at room temperature, it gave a median 0.8 of the measured value, and 0.65 to 1.1 for eight in ten. About a quarter of those were measured as diffusivities, which we multiplied by our own heat capacities. For 19 oxide and nitride films the median was 0.8 too, but that range was 0.5 to 1.6, and it predicted the changes between one laboratory's films no better than assuming none. In–Zn and In–Ga–Zn oxides read 0.45 to 0.75, and no oxide of Hf or Zr could be checked. Other temperatures are nearly unchecked, and the cold values can be much lower still, as Si₃N₄'s was at 100 K.", "at_300_k_w_per_m_k": 1.12, "along_x_y_and_z_at_300_k_w_per_m_k": [1.23, 0.883, 1.26], "by_temperature_w_per_m_k": {"100 K": 0.439, "150 K": 0.688, "200 K": 0.876, "250 K": 1.02, "300 K": 1.12, "400 K": 1.27, "500 K": 1.36, "600 K": 1.42}}, "dielectric_response": {"method": "Perturbation theory in r²SCAN+rVV10 by our DFT code, on a shifted 2×2×2 mesh, with the ions' part from the harmonic modes at Γ. One soft mode can dominate that part in a cell.", "known_error": "These weren't themselves checked against measurements. In 356 oxide cells both constants were a median 2% above those of a method in VASP, whose static constant erred by about 25% against measured oxides. That one was 1.6 to 1.8 times too high for five of nine films with much La or Zr, and only 0.4 to 0.6 of the four highest measured constants, those of Nb₂O₅, SrTa₂O₆, LaLuO₃ and a bismuth borate.", "electronic_dielectric_constant": 3.13, "static_dielectric_constant": 6.19, "mean_born_charges_e": {"Al": 2.73, "N": -2.22, "O": -1.85, "Si": 3.18}}, "run_times": ["r²SCAN+rVV10 relaxation, perturbation theory with a field and Allen–Feldman sums in our DFT code (98 atoms): 405 s on 16 vCPUs (AMD EPYC)."]}